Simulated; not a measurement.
{"formula": "MnAu14Zn", "space_group": "Amm2", "property": "magnetic ground state among collinear orders", "method": {"name": "r²SCAN", "program": "dft", "known_error": "On metals of V to Ni other than oxides and halides in our tests, it told rightly whether a magnet has a net moment or is an antiferromagnet in 82 of 96, made strong magnets' net moments 14% too large on average, and gave moments to 13 of 22 that have no magnetic order. Its competing phases and elements may have used any of our builds. Put on one zero, their energies agreed within 0.13 meV per atom in nine of ten, but about one magnetic run in fifty ended in another state."}, "notes": ["The moments are spins alone, and a site's is that within a sphere whose radius is about 0.4 of its atom's shortest bond.", "The values with spin–orbit coupling rest on a further run, with no atom moved and the spins started along c. All the others leave it out.", "Plain r²SCAN's moments in the antiferromagnetic metals that we tested were about right where the measured ones are large, but 1 to 2 μB too high where those are about 2 μB or less. Plain r²SCAN also gives moments, small or large, to many metals that have no magnetic order."], "caution": "Some of these results are doubtful; see the notes after them.", "structure": {"cell": {"a": 9.425, "b": 5.928, "c": 9.877}, "sites": [["Mn", "2a", 0, 0, 0], ["Au", "2b", 0.5, 0, 0.154], ["Au", "2b", 0.5, 0, 0.6545], ["Au", "4c", 0.247, 0, 0.3271], ["Au", "4c", 0.2479, 0, 0.8287], ["Au", "4d", 0, 0.2502, 0.2529], ["Au", "4e", 0.5, 0.2492, 0.4065], ["Au", "8f", 0.2376, 0.2487, 0.5744], ["Zn", "2a", 0, 0, 0.5]], "relaxed_in": "r²SCAN", "starting_structure": "a calculated one from the Alexandria database"}, "values": {"magnetic_order": "antiferromagnetic", "kind_of_order_is_decided_in_this_method": true, "net_moment_μB_per_formula_unit": 0.0, "site_moments_μB": {"Mn": [4.3, -4.3]}, "with_spin_orbit": {"sizes_of_spin_moments_μB": {"Mn": 4.29}}, "without_it_on_the_same_k_points": {"sizes_of_spin_moments_μB": {"Mn": 4.29}}, "list_of_orders": [{"order": "the ground state's order (spins opposed in all of the Mn–Mn pairs at 5.74 Å and none at 9.33 Å)", "energy_meV_per_magnetic_atom": -38}, {"order": "spins opposed in all of the Mn–Mn pairs at 5.74 Å and all at 9.33 Å", "energy_meV_per_magnetic_atom": -34}, {"order": "spins opposed in half of the Mn–Mn pairs at 5.74 Å and all at 9.33 Å", "energy_meV_per_magnetic_atom": -15.6}, {"order": "spins opposed in half of the Mn–Mn pairs at 5.74 Å and none at 9.33 Å", "energy_meV_per_magnetic_atom": -11.3}, {"order": "parallel spins", "energy_meV_per_magnetic_atom": 0}]}, "ground_state": {"method": "r²SCAN", "program": "dft", "energy_above_hull_meV_per_atom": 35}, "notes_on_the_results": {"notes": ["By their coarse meshes of k-points, the list's energies can be several meV off.", "Spins are opposed in all of the Mn–Mn pairs at 5.76 Å and in none at 5.93 Å. The spins form alternating (001) layers, 4.9 Å apart.", "This is the lowest state found from six collinear starts. The list's distances and energies, per Mn, are from rougher runs with fewer k-points, on the structure relaxed from parallel spins. With the two compared states relaxed and with the full k-points, this state lies 48 meV per Mn below parallel spins. The list leaves out further states, from +14.5 up."]}}